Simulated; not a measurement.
{"formula": "Cs2CaBr4", "space_group": "I4/mmm", "property": "relaxed structure and formation energy", "method": {"name": "r²SCAN+rVV10", "program": "dft"}, "notes": ["A learned potential took the relaxation's first steps, and DFT finished it. No distortion of lower symmetry was looked for, except any that an order of spins or orbitals brings, so the crystal may be unstable against one.", "The hull is built from a list of measured and predicted phases of these elements, in the same method. Most of those were relaxed by a learned potential and then loosely by DFT, which in a few left the potential's cell as it was.", "A label such as Br1 counts that element's sites, in the structure's order.", "The formation energy is relative to bcc Cs, fcc Ca and solid Br₂.", "Our list of phases has no other structure of this formula, so none was compared.", "The relaxed crystal is itself among the listed phases, one from the Materials Project.", "The gap of a halide in r²SCAN+rVV10 is typically 25 to 35% too narrow, by our tests."], "values": {"formation_energy_eV_per_atom": -2.192, "energy_above_hull_meV_per_atom": 8, "cohesive_energy_eV_per_atom": 3.58, "band_gap_eV": 4.99, "gap_is_direct": false, "least_direct_gap_eV": 5.12, "density_g_per_cm3": 3.68, "volume_Å3_per_atom": 40.28, "magnetic_order": "none", "dimensions_of_bonding": 3, "is_polar": false, "nearest_neighbours_Å": {"Ca–Br": 2.81, "Cs–Br": 3.54}, "neighbours": {"Cs": "9 Br (1 at 3.54, 4 at 3.78 and 4 at 3.98 Å)", "Ca": "6 Br (4 at 2.81 and 2 at 2.87 Å) [CaBr₆ octahedron]", "Br1": "2 Ca at 2.81 Å (180° apart) and 4 Cs at 3.78 Å", "Br2": "1 Ca at 2.87 Å and 5 Cs (1 at 3.54 and 4 at 3.98 Å)"}, "lowest_mixture_of_other_formulas": [{"formula": "CsCaBr3", "space_group": "I4/mcm", "share_of_atoms": 0.714, "formation_energy_eV_per_atom": -2.256, "structure_is_by_analogy": true}, {"formula": "CsBr", "space_group": "Pm-3m", "share_of_atoms": 0.286, "formation_energy_eV_per_atom": -2.06, "structure_is_from": "the Materials Project"}], "energy_above_that_mixture_meV_per_atom": 8}, "structure": {"cell": {"a": 5.612, "c": 17.906}, "sites": [["Cs", "4e", 0, 0, 0.3584], ["Ca", "2a", 0, 0, 0], ["Br", "4c", 0, 0.5, 0], ["Br", "4e", 0, 0, 0.1605]], "relaxed_in": "r²SCAN+rVV10", "before_relaxation": {"source": "a calculated one from the Materials Project", "space_group": "I4/mmm", "cell": {"a": 5.679, "c": 18.122}, "sites": [["Cs", "4e", 0, 0, 0.3578], ["Ca", "2a", 0, 0, 0], ["Br", "4c", 0, 0.5, 0], ["Br", "4e", 0, 0, 0.1597]]}}, "notes_on_the_results": {"notes": ["Through its 6 Br, Ca shares corners with 4 Ca (Ca–Br–Ca 180°). That count leaves out Cs.", "No moments survive from a start with parallel spins.", "The band gap is indirect, from the zone-boundary point k = (0.5, 0.5, 0) to Γ. The least direct gap lies at Γ. Here k is in the reciprocal axes of the conventional cell."], "on_the_method": {"known_error": "On compounds with a large volume per atom in our tests, it missed measured formation enthalpies by 0.06 eV per atom and volumes by 1.7% on average. Its competing phases and elements may have used any of our builds. Put on one zero, their energies agreed within 0.13 meV per atom in nine of ten, but about one magnetic run in fifty ended in another state."}}, "run_times": {"relaxation_and_ground_state": ["r²SCAN+rVV10 single point (7 atoms, 32 k-points, spin-polarised): 20 s on 4 vCPUs (AMD EPYC 7R43).", "r²SCAN+rVV10 relaxation, 2 runs (7 atoms): 7 s (32 k-points, 6 steps) and 18 s (147 k-points, 2 steps) on 4 vCPUs.", "r²SCAN+rVV10 single point with band energies, 2 runs (7 atoms, 32 k-points): 15 s (bands at 50 k-points) and 17 s (bands at 14 k-points) on 4 vCPUs.", "Together these used 5.1 vCPU-minutes."]}}